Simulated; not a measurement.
{"formula": "CoNi7", "space_group": "Fm-3m", "property": "orbital make-up of the electronic states", "method": {"name": "r²SCAN, with Löwdin's projections of the states", "program": "our DFT code", "known_error": "In our tests on 61 crystals, our DFT code and VASP agreed within 0.05 eV on a centre and 1 point on a share nine times in ten, but another choice of orbitals often changes a share by 10 to 60% of itself, and typically moves a centre by 0.1 eV, or by 0.3 for an early metal's d and 0.7 for a metal's p."}, "notes": ["Our DFT code projects the states on free atoms' orbitals, made orthogonal by Löwdin's method, and our own script averages over energy, so counts and shares are approximate.", "A shell's centre is the mean energy of the middle 80% of its filled states, over all its element's atoms, and its marks are the means around their 10% and 90% points. Its count includes its share of the bonds, so a formally empty shell has one too.", "Energies are from the Fermi level, and states are counted down to −12 eV. A shell may have gaps between its marks, so its centre is a mean and needn't be a level. Weight in a distant band can pull a mark far out, and the centre too.", "Densities of states are of both spins, and are converged to about 5%, except beside narrow peaks and in dips. Those at the Fermi level are averaged over about 0.1 eV, so beside a steep edge they take in its tail.", "The rest of the states lies in shells that aren't named, such as most elements' outer s, or in no orbital, as between the atoms. Most metals' empty p shells aren't projected on, so their neighbours' counts and shares take in part of that weight.", "The remaining notes are on the crystal's structure and ground state.", "r²SCAN puts the magnetic metals Cr, Fe and Co too low in energy beside many of their compounds, so one that has been made can seem unstable, most of all where that element is among its competing phases.", "r²SCAN can give a metal moments that are too large, or that the real one lacks, and can choose the wrong order."], "values": {"filled_shells": {"Co 3d": {"electrons_per_atom": 7.7, "centre_eV": -2.81, "lower_mark_eV": -4.9, "upper_mark_eV": -0.7}, "Ni 3d": {"electrons_per_atom": 8.8, "centre_eV": -2.45, "lower_mark_eV": -4.5, "upper_mark_eV": -0.9}}, "states_at_the_fermi_level_per_eV_per_atom": 1.0, "mean_states_per_eV_per_atom_in_ranges_from_the_fermi_level": {"−1.5 to 0 eV": 1.62, "−0.3 to 0 eV": 1.03, "0 to 0.3 eV": 1.08, "0 to 1.5 eV": 0.76}, "shares_at_the_fermi_level_percent": {"Ni 3d": 79, "Co 3d": 13, "the rest": 8}, "states_at_the_fermi_level_per_eV_per_atom_of_its_element": {"Co 3d": 1.05, "Ni 3d": 0.9}}, "structure": {"cell": {"a": 6.967}, "sites": [["Co", "4a", 0, 0, 0], ["Ni", "4b", 0.5, 0.5, 0.5], ["Ni", "24d", 0, 0.25, 0.25]], "relaxed_in": "r²SCAN", "starting_structure": "a calculated one from the Alexandria database"}, "ground_state": {"method": "r²SCAN", "program": "our DFT code", "energy_above_hull_meV_per_atom": 11, "magnetic_order": "ferromagnetic"}, "notes_on_the_results": {"notes": ["Within 1.5 eV of the Fermi level the density of states, per eV and atom and averaged over about 0.1 eV, is highest (3.29) at −1.25 eV. Within 1.5 eV of the Fermi level it is lowest (0.32) at the upper end of that range."]}, "run_times": {"this_property": ["Our DFT code, r²SCAN single point with density of states (8 atoms, 9×9×9 k-mesh, 16×16×16 k-mesh for the density of states, spin-polarised): 62 s on 16 vCPUs (AMD EPYC)."]}}